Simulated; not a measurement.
{"step": "SiCl3OCH3* → CH3O* + SiCl3*", "face": "NbSi₂(10-12)", "about": "Part of a network of reactions for the thermal atomic layer deposition of NbSi2 on itself. The slab was cut from the crystal at rev-vdW-DF2's lattice (a = 4.810, c = 6.607 Å), and is 7.6 Å thick, with its lowest 52% of atoms held and Si outermost. In rev-vdW-DF2 it had the lowest surface energy, by only 1 to 3%, of 24 endings of 6 low-index faces that aren't polar, each in its smallest cell, at chemical potentials midway between those of the film's equilibria with its two neighbouring solids. In rev-vdW-DF2's tests of this slab with Cl, CO and an adatom, a finer k-mesh than the energies' moved an energy of adsorption by up to 0.006 eV (0.5%), a wider cell (where the site was the same) by 0.01 eV (1.0%), and more held layers by 0.03 eV (2.5%), where the percentages are of those energies' mean size.", "method": "Plane-wave PAW DFT in our DFT code. rev-vdW-DF2 made the structures and vibrations, from starts that learned potentials proposed, and r²SCAN+rVV10, optB88-vdW and RPBE are single points on those structures. optB88-vdW is close kin to rev-vdW-DF2, so their agreement shows little, and RPBE has no dispersion, so it binds large fragments too weakly. A star marks what is adsorbed. Each fragment is alone in its cell on a clean face, where a film that grows is crowded and rough. Energies are electronic, with no zero-point energy unless they say so. The slab is Nb27Si60, with its lowest 45 atoms held, in a cell of 1.53 nm² by 25 Å, with a dipole correction. Its k-mesh is 2×2 shifted for structures and 3×3 shifted for energies, which are extrapolated from a Gaussian smearing of 0.2 eV. Each energy had a search for lower electronic states. rev-vdW-DF2's also tested for a magnet, and the other methods have spin only where it found one. Wavenumbers are with the slab held still, so by the reduced mass the stretch of a bond to one of its atoms is too low, by up to about half where that atom is much the lighter. Reactants and products are each at their lowest found, and apart, from runs that aren't among those timed here. For a metal complex that any cycle doses, a whole silane, H2, O2, O3 and N2O, that is only among the forms in which it lands from the gas. Free molecules and solids were relaxed in rev-vdW-DF2 too, in cells and meshes of their own, and each method has one cutoff for them and the slab. Atoms count as bonded within 1.22 times the sum of their covalent radii plus 0.1 Å, and hollows of different stacking aren't told apart.", "search": "The learned potential PET-MAD began 18 scans and 40 guesses with the bonds half made, and refined the lowest. Another learned potential climbed from 32 copies of the lowest tops. DFT tried 2 of the lowest paths, and a lower one may exist. Moves between sites and conformers are taken to be faster than the step. One calculator jumped between all these structures, which is the likely cause of any warning on its trajectory's energy.", "known_errors": ["Against 15 barriers of small molecules on Ru, Rh, Ir and NiAl, derived from measurements (three are those of functionals that match molecular beams, one of them RPBE), the mean absolute error was 0.41 eV (46% of the mean size) in rev-vdW-DF2, 0.50 (55%) in r²SCAN+rVV10, 0.35 (39%) in optB88-vdW and 0.16 (18%) in RPBE. On average rev-vdW-DF2 put the 7 from the gas 0.56 eV (77%) too low, the 5 splittings on the surface 0.29 eV (31%) too low and the 3 recombinations 0.28 eV (22%) too high. In rev-vdW-DF2, 29 differences between them of over 0.2 eV (0.87 on average) were 58% off, and 86% had the right sign. So rev-vdW-DF2 missed our pass mark (0.2 eV and 25%, with differences under 50% off and 85% right in sign). RPBE met it. Trends between faces are barely tested. No measured case had a halogen, a precursor or a large ligand, or was on Mo or a silicide.", "A random 162 steps were searched again on PET-MAD alone, about three times as hard and from another seed. In rev-vdW-DF2 its top was over 0.1 eV lower (about 14% of a typical barrier) in 24, and that much higher in 11. Only 10 of the lower ones were converged saddles that lead to the products, and those were at most 0.5 eV lower.", "As a test of the program alone, VASP made r²SCAN+rVV10 single points on the same structures for 1099 steps of smaller fragments without spin. Its barriers differed from our DFT code's by a mean 0.004 eV (0.6% of their mean size), and by at most 0.03."], "outcome": "The top is a saddle that was converged on DFT's forces, with a negative curvature along its mode. DFT relaxations from its two sides gave the structures before and after it. Those could stop at 0.05 eV/Å, so either may be a shelf and no true minimum. It's the highest point of a path of several stages, not all of which DFT followed. The reactants are still whole on both sides of this saddle, so it only changes how they're bound. A further search went on from there towards the products, and its top lies 0.14 eV lower in rev-vdW-DF2.", "top_above_the_reactants_eV": {"rev-vdW-DF2": 0.43, "r²SCAN+rVV10": 0.46, "optB88-vdW": 0.47, "RPBE": 0.83, "range": "0.40 eV, 73% of their mean size (0.04 eV without RPBE)"}, "top_above_the_free_molecule_eV": {"rev-vdW-DF2": -0.08, "r²SCAN+rVV10": -0.04, "optB88-vdW": -0.16, "RPBE": 1.09, "range": "1.25 eV, 365% of their mean size (0.12 eV without RPBE)", "signs": "differ, but only by RPBE's"}, "reaction_energy_eV": {"rev-vdW-DF2": -0.88, "r²SCAN+rVV10": -0.8, "optB88-vdW": -0.76, "RPBE": -0.33, "range": "0.55 eV, 79% of their mean size (0.12 eV without RPBE)", "signs": "agree"}, "rates": {"about": "By transition-state theory, at kT/h over the highest in free energy of the top and the two sides, with no tunnelling, diffusion or count of equivalent paths. Where two fragments meet, a constant is per site, and is to be multiplied by both coverages. The adsorbate's atoms vibrate harmonically on a rigid slab, with imaginary modes and those under 50 cm⁻¹ raised to that, which understates the entropy of what is loosely bound.", "°C": [200, 300, 400], "forward": {"rev-vdW-DF2_zero_point_change_to_the_top_eV": -0.02, "rev-vdW-DF2_prefactor_over_the_top_at_300_°C_per_s": "1.1e+11", "log10_rate_constant_per_s": {"rev-vdW-DF2": [6.7, 7.4, 8.0], "r²SCAN+rVV10": [6.2, 7.1, 7.7], "optB88-vdW": [6.2, 7.0, 7.6], "RPBE": [2.3, 3.8, 4.9], "range": [4.4, 3.6, 3.1], "range_without_RPBE": [0.5, 0.4, 0.4]}}, "backward": {"rev-vdW-DF2_zero_point_change_to_the_top_eV": 0.02, "rev-vdW-DF2_prefactor_over_the_top_at_300_°C_per_s": "4.0e+11", "log10_rate_constant_per_s": {"rev-vdW-DF2": [-2.5, 0.0, 1.7], "r²SCAN+rVV10": [-2.0, 0.4, 2.0], "optB88-vdW": [-1.6, 0.7, 2.3], "RPBE": [-1.0, 1.2, 2.7], "range": [1.5, 1.2, 1.0], "range_without_RPBE": [0.9, 0.7, 0.6]}}, "from_the_gas": {"about": "Of an ideal gas that is trapped at every collision, and then either leaves or takes this step, on 15 sites a nm².", "collisions_per_site_and_s_at_10_Pa": [6300.0, 5700.0, 5300.0], "log10_chance_per_collision": {"rev-vdW-DF2": [-5.5, -5.5, -5.5], "r²SCAN+rVV10": [-5.9, -5.8, -5.7], "optB88-vdW": [-4.7, -4.8, -4.9], "RPBE": [-18.0, -15.8, -14.2], "range": [13.3, 11.0, 9.3], "range_without_RPBE": [1.2, 1.0, 0.8]}}}, "in_rev-vdW-DF2": {"apart": {"SiCl3OCH3*": "no bond to the slab", "CH3O*": "O to 1 Nb and 1 Si", "SiCl3*": "Si to 1 Nb; Cl to 1 Nb"}, "along_the_path": {"before": {"eV_against_the_top_on_the_structures_mesh": -0.35, "parting_O5–Si6_Å": 1.63, "bonded": "no bond to the slab"}, "top": {"eV_against_the_top_on_the_structures_mesh": 0.0, "parting_O5–Si6_Å": 1.75, "bonded": "O to 1 Nb; Si to 1 Si"}, "after": {"eV_against_the_top_on_the_structures_mesh": -0.19, "parting_O5–Si6_Å": 1.86, "bonded": "O to 1 Nb; Si to 1 Si"}}, "at_the_top": {"bonds_to_the_slab_Å": {"O5–Nb(s)": [2.33], "Si6–Si(s)": [2.54]}, "own_bonds_Å": {"C1–H2": 1.1, "C1–H3": 1.1, "C1–H4": 1.1, "C1–O5": 1.46, "O5–Si6": 1.75, "Si6–Cl7": 2.16, "Si6–Cl8": 2.1, "Si6–Cl9": 2.12}, "bader_charge_e": -0.4, "bader_charges_e": {"C1": 0.41, "H2": 0.01, "H3": 0.05, "H4": 0.05, "O5": -1.32, "Si6": 2.56, "Cl7": -0.7, "Cl8": -0.73, "Cl9": -0.72}, "work_function_eV": {"clean": 4.98, "with_it": 5.36}, "d_band_centre_of_the_bonded_atoms_when_clean_eV": 0.64, "largest_move_of_a_slab_atom_Å": 0.12, "wavenumbers_cm-1": "33i 25 43 77 95 108 119 141 167 204 231 261 272 309 423 478 501 592 909 1112 1135 1405 1419 1424 2947 3030 3050", "structure_Å": "C1 0.00 0.00 2.47; H2 -0.70 0.46 1.76; H3 -0.55 -0.68 3.14; H4 0.52 0.77 3.05; O5 0.97 -0.76 1.68; Si6 1.94 -2.03 2.39; Cl7 4.01 -2.65 2.54; Cl8 0.67 -3.67 2.72; Cl9 2.00 -1.17 4.32; Nb(s) 0.68 -0.73 -0.62; Si(s) 2.31 -2.72 -0.02"}}, "notes": ["SiCl3OCH3* is taken as it lands from the gas, with no full bond from its Si to the slab. A form with one may be much lower, and may be the one in which it lands on another face.", "In RPBE the reactant lies above the free molecule at this structure, so that method's rates here mean little."], "run_times": ["a search for a fragment's poses with the learned potential PET-MAD (96 atoms): 750 s on 16 vCPUs (Intel Xeon).", "a search for a step's saddles with the learned potential PET-MAD, 2 runs (96 atoms): 1,152 to 2,713 s each on 16 vCPUs (AMD EPYC, Intel Xeon).", "rev-vdW-DF2 search for a saddle and its ends in our DFT code, with the learned potential PET-MAD choosing the steps, 3 runs (96 atoms): 647 to 1,226 s each on 16 vCPUs (AMD EPYC).", "rev-vdW-DF2 relaxation of a slab in our DFT code (87 atoms): 33 s on 16 vCPUs (AMD EPYC).", "rev-vdW-DF2 single point on a slab in our DFT code, with a search for lower electronic states, 3 runs (87 to 96 atoms): 16 to 647 s each on 16 vCPUs (AMD EPYC, Intel Xeon).", "r²SCAN+rVV10 single point on a slab in our DFT code, with a search for lower electronic states, 2 runs (87 to 96 atoms): 89 to 135 s each on 16 vCPUs (AMD EPYC).", "optB88-vdW single point on a slab in our DFT code, with a search for lower electronic states, 2 runs (87 to 96 atoms): 48 to 52 s each on 16 vCPUs (AMD EPYC).", "RPBE single point on a slab in our DFT code, with a search for lower electronic states, 2 runs (87 to 96 atoms): 24 to 59 s each on 16 vCPUs (AMD EPYC, Intel Xeon).", "searches for saddles and their ends with a learned potential, and not DFT (96 atoms): 26 s on one shared H100.", "rev-vdW-DF2 force constants of an adsorbate by finite differences in our DFT code, 2 runs (96 atoms): 848 to 896 s each on 16 vCPUs (Intel Xeon)."]}